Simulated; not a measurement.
{"formula": "Y4Mg3Co", "space_group": "P4/mmm", "property": "magnetocrystalline anisotropy and orbital moments", "method": {"name": "r²SCAN with spin–orbit coupling, in the projected form, by second variation, summed by tetrahedra", "program": "dft", "known_error": "On 20 ferromagnetic metals in our tests, given their measured structures and orders, it had the measured easy direction for 16 and the anisotropy constant within a factor of two for 10, but another order can reverse its sign. r²SCAN has no unique form for spins that can tilt. On 60 random magnets with small cells, in the DFT code but with smearing, older PAW data and coarser k-meshes, the spin–orbit part in its multicollinear form, which we trust less, differed from the projected form's by a median of 21%, and had the other sign for 6. In the projected form, second variation came within 10% of self-consistent runs for 56 of the 58 of those that had both."}, "notes": ["The anisotropy is for 0 K, and includes the dipolar energy. We haven't tested the orbital moments against measurements.", "An element's sites are numbered as they come in the structure.", "The remaining notes are on the crystal's structure and ground state.", "r²SCAN puts the magnetic metals Cr, Fe and Co too low in energy beside many of their compounds, so one that has been made can seem unstable, most of all where that element is among its competing phases.", "r²SCAN can give a metal moments that are too large, or that the real one lacks, and can choose the wrong order."], "caution": "Some of these results are doubtful; see the notes after them.", "values": {"anisotropy_constant_MJ_per_m3": -0.014, "anisotropy_energy_meV_per_magnetic_atom": -0.018, "easy_plane_at_right_angles_to": "c", "direction_is_clear_of_the_k_point_error": true, "orbital_moments_μB": {"spins along c": {"Y1": -0.004, "Y2": -0.007, "Co": 0.059}, "spins along a": {"Y1": -0.005, "Y2": -0.006, "Co": 0.061}}}, "structure": {"cell": {"a": 3.533, "c": 16.478}, "sites": [["Y", "2g", 0, 0, 0.1317], ["Y", "2g", 0, 0, 0.4022], ["Mg", "1c", 0.5, 0.5, 0], ["Mg", "2h", 0.5, 0.5, 0.2642], ["Co", "1d", 0.5, 0.5, 0.5]], "relaxed_in": "r²SCAN", "starting_structure": "a calculated one from the Alexandria database"}, "ground_state": {"method": "r²SCAN", "program": "dft", "energy_above_hull_meV_per_atom": 6, "magnetic_order": "ferrimagnetic"}, "notes_on_the_results": {"notes": ["Spin–orbit coupling is added to the collinear state by second variation. In r²SCAN the spin moments within atomic spheres are Y1 −0.16, Y2 −0.15, Mg1 −0.04, Co 1.60 μB.", "The spins lie in the plane at right angles to c. Along c they cost 0.0180 meV per magnetic atom more, so K = −0.0141 MJ/m³, to within about 0.0035 from the k-points and how they are summed.", "In meV per magnetic atom, the energy along a less that along c is made of −0.0012 from spin–orbit coupling in second variation with smearing, −0.0061 from removing the smearing and −0.0107 from the dipolar fields between the atoms (without a sample's shape). Half the change in each element's spin–orbit energy is Y +0.0305, Mg −0.0008, Co −0.0309. That splits what two elements cause together equally between them, and would add up to the first part if second order were exact. The shares leave out what removing the smearing adds, so they are at best a rough guide to which element causes the anisotropy.", "Orbital moments are means over a site's atoms, projected on orthogonalised (Löwdin) atomic orbitals, in second variation, and positive where parallel to the atom's spin.", "The elements' parts nearly cancel, so second variation may be far off a self-consistent result.", "The dipolar part is summed over the spin density of the run without spin–orbit coupling. It leaves out each atom's field on itself, taking an atom to be all the points that lie nearest to it. With touching spheres as the atoms, it would be −0.0108 meV per magnetic atom, in place of −0.0107.", "In its projected form, r²SCAN sees the spin density only along the direction that is being tested, so a tilt of the spins away from that direction has no exchange field.", "The finest k-mesh has 2,904 points. The directions' energies are summed on it by tetrahedra, which have no smearing but converge more slowly with the k-mesh. The density, the spin and orbital moments and the elements' shares have a Gaussian smearing of 0.1 eV. The PAW data and the cutoff, of 561 eV, are the defaults of the DFT code."]}, "run_times": {"this_property": ["r²SCAN single point (8 atoms, 363 k-points, spin-polarised): 70 s on 4 vCPUs (Intel Xeon).", "NumPy and SciPy, dipolar sum over the spin density: 9 s on 4 vCPUs (Intel Xeon).", "r²SCAN single point with force-theorem magnetic anisotropy, continued from the converged state (8 atoms, 363 k-points, 2,904-point k-mesh for the non-self-consistent bands, spin-polarised): 6.8 min on 4 vCPUs (Intel Xeon).", "Together these used 32 vCPU-minutes."]}}